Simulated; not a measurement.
{"formula": "CsCeS2Cl", "space_group": "P2_1/m", "property": "electric field gradients and quadrupole couplings", "method": {"name": "r²SCAN+rVV10", "program": "dft", "known_error": "In our tests on 74 crystals, 83 quadrupole couplings of various elements lay typically 10% from the measured ones, and within 25% four times in five, though small ones can be far off."}, "notes": ["The gradients are for atoms at rest. Vzz is the tensor's principal value of largest size. A coupling is the size of eQVzz/h, for the isotope's tabulated quadrupole moment Q (Stone, IAEA, INDC(NDS)-0833, 2021). A site's number counts its element's sites in the structure's order.", "Spin–orbit coupling is left out, which can move the gradients at and beside Ce. In our tests it moved some heavy elements' by next to nothing, and Bi's in Bi₂Se₃ by over half.", "The remaining notes are on the crystal's structure and ground state.", "The gap in r²SCAN+rVV10 is typically 20 to 30% too narrow, by our tests."], "caution": "Some of these results are doubtful; see the notes after them.", "structure": {"cell": {"a": 8.644, "b": 4.109, "c": 9.373, "beta": 98.68}, "sites": [["Cs", "2e", 0.1663, 0.25, 0.2878], ["Ce", "2e", 0.672, 0.25, 0.1373], ["S", "2e", 0.1444, 0.25, 0.9027], ["S", "2e", 0.54, 0.25, 0.8477], ["Cl", "2e", 0.7798, 0.25, 0.4198]], "relaxed_in": "r²SCAN+rVV10", "starting_structure": "a calculated one from the Alexandria database"}, "values": {"sites": {"Cs": {"Vzz_1e21_V_per_m2": -7.47, "asymmetry": 0.91, "isotope": "133Cs", "quadrupole_coupling_size_MHz": 0.619, "highest_NQR_line_MHz": 0.121}, "Ce": {"Vzz_1e21_V_per_m2": -9.8, "asymmetry": 0.84}, "S1": {"Vzz_1e21_V_per_m2": 0.44, "asymmetry": 0.54, "isotope": "33S", "quadrupole_coupling_size_MHz": 0.734, "highest_NQR_line_MHz": 0.385}, "S2": {"Vzz_1e21_V_per_m2": 0.57, "asymmetry": 0.83, "isotope": "33S", "quadrupole_coupling_size_MHz": 0.952, "highest_NQR_line_MHz": 0.527}, "Cl": {"Vzz_1e21_V_per_m2": 3.27, "asymmetry": 0.76, "Vzz_axis": "towards a neighbouring Ce", "isotope": "35Cl", "quadrupole_coupling_size_MHz": 6.46, "highest_NQR_line_MHz": 3.53}}}, "ground_state": {"method": "r²SCAN+rVV10", "program": "dft", "energy_above_hull_meV_per_atom": 113, "magnetic_order": "none"}, "notes_on_the_results": {"notes": ["By Löwdin's projections, Cl's p orbital along the axis of Vzz holds 1.73 electrons, and the two across it 1.84 each on average. These counts move charge from anions to cations, so they compare only between sites with like neighbours, and to about 0.03 electron. In our tests an imbalance of under 0.2 electron followed the gradient poorly.", "Where the asymmetry is near 1, Vzz's sign and axis say little.", "The remaining notes are on the crystal's structure and ground state.", "The crystal's relaxation moved far from the starting structure."]}, "run_times": {"this_property": ["r²SCAN+rVV10 single point with electric field gradients (10 atoms, 120 k-points): 26 s on 16 vCPUs (Intel Xeon).", "r²SCAN+rVV10 single point (10 atoms, 120 k-points): 10 s on 16 vCPUs (AMD EPYC).", "Together these used 9.6 vCPU-minutes."]}}